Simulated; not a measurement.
{"series": "on several surfaces: SiCl₄ binds at X–H and loses Cl as HCl", "what_changes": "the surface", "about": "These values are gathered from the members' own records, and the series may have further members that aren't given here. A pair of members is compared in the methods that have both. The methods disagree on it if two put it in opposite orders, each by more than any stated margin, and it's otherwise too close to tell if one is within that margin. Signs are counted likewise. A percentage is null where the mean size is within the margin. Agreement between methods doesn't show that they're right.", "quantities": [{"quantity": "the barrier from the lowest earlier minimum on the surface to the saddle, in eV", "methods_and_checks": [{"for": ["Si(100)-(2×1), with one NH₂ and one H on each dimer, and every NH₂ on the same side of the row", "Si(100)-(2×1), with one OH and one H on each dimer, and every OH on the same side of the row", "α-cristobalite SiO₂(101) with 4.9 NH₂ per nm²"], "about": "Plane-wave PAW DFT on slabs in VASP 6.6.1, with no zero-point terms. A learned potential proposed the structures, r²SCAN+rVV10 converged them, and any other method is a single point on those. This sort of step missed our check against measurements. Against 4 measured apparent activation energies, of silanes with silica's OH and of water with Al–CH₃, with zero-point terms added, r²SCAN+rVV10 was off by 0.27 eV on average (31% of their mean size), and too low in 2. On the same structures the error was 0.26 eV (30%) in HSE06-D3(BJ), 0.28 eV (33%) in rev-vdW-DF2, 0.48 eV (56%) in RPBE. Of 5 differences over 0.3 eV between those cases, r²SCAN+rVV10 had the right sign in 3, and was off by 0.45 eV (55%) on average. One reference was measured in supercritical CO₂, and one is our slope through two measured rates. No barrier of a metal precursor, or on a nitride, was checked. As a rough test of energies, one molecule's ligand exchanges in r²SCAN+rVV10 released this share of a whole cycle's measured heat, which includes the film's condensation: 72% for Al₂O₃. These checks, and any counts of repeated searches, are from calculations in our DFT code, another code. On our DFT code's structures for 81 cases, VASP's barriers and energies differed from that code's by a mean 0.016 eV in r²SCAN+rVV10 (1.4% of their mean size), by 0.009 eV or less in HSE06-D3(BJ) and RPBE (under 1%), and by 0.031 eV in rev-vdW-DF2 (3%). In the 38 quickest of 64 cases that were repeated whole, r²SCAN+rVV10's values differed by a median 0.013 eV (1%). But three of those searches ended with another path or site, and had values up to fourfold, or 1.5 eV, apart. RPBE has no dispersion term, so can put a state that dispersion binds, as it does a large adsorbed molecule, far too high. The methods' agreement is therefore also counted without it. A value “on a cluster” is a hybrid's on the slab, corrected to the named method on a cluster that is cut from it, and so isn't independent of that hybrid's."}, {"for": ["Si(111), with one H on each top Si atom"], "about": "Plane-wave PAW DFT on slabs in VASP 6.6.1, with no zero-point terms. A learned potential proposed the structures, r²SCAN+rVV10 converged them, and any other method is a single point on those. This sort of step hasn't been checked against measurements. Where 17 of our saddles' energies from the gas were set against experiments, mostly for small molecules on silicon and metals, r²SCAN+rVV10 was off by 0.38 eV on average (70% of their mean size), and too low in 16. On the same structures the error was 0.30 eV (55%) in rev-vdW-DF2, 0.28 eV (51%) in RPBE. These checks, and any counts of repeated searches, are from calculations in our DFT code, another code. On our DFT code's structures for 81 cases, VASP's barriers and energies differed from that code's by a mean 0.016 eV in r²SCAN+rVV10 (1.4% of their mean size), by 0.009 eV or less in HSE06-D3(BJ) and RPBE (under 1%), and by 0.031 eV in rev-vdW-DF2 (3%). In the 38 quickest of 64 cases that were repeated whole, r²SCAN+rVV10's values differed by a median 0.013 eV (1%). But three of those searches ended with another path or site, and had values up to fourfold, or 1.5 eV, apart. RPBE has no dispersion term, so can put a state that dispersion binds, as it does a large adsorbed molecule, far too high. The methods' agreement is therefore also counted without it. A value “on a cluster” is a hybrid's on the slab, corrected to the named method on a cluster that is cut from it, and so isn't independent of that hybrid's."}, {"for": ["amorphous InGaZnO₄ with 6.9 OH per nm²", "chlorinated α-Al₂O₃(0001), with 5.1 terminal Cl and 5.1 bridging OH per nm²", "hydroxylated bixbyite In₂O₃(111), with 3.4 bridging OH per nm²", "hydroxylated monoclinic HfO₂(-111), with 2.3 terminal OH, 2.3 bridging OH and 2.3 H₂O per nm²", "hydroxylated monoclinic HfO₂(001), with 7.6 bridging OH per nm²", "hydroxylated monoclinic ZrO₂(-111), with 2.3 terminal OH, 2.3 bridging OH and 2.3 H₂O per nm²", "hydroxylated wurtzite ZnO(0001), with 5.6 bridging OH per nm²", "hydroxylated α-Al₂O₃(0001), with 5.1 terminal OH and 5.1 bridging OH per nm²", "hydroxylated β-Ga₂O₃(010), with 5.8 terminal OH and 5.8 bridging OH per nm²"], "about": "Plane-wave PAW DFT on slabs in VASP 6.6.1, with no zero-point terms. A learned potential proposed the structures, r²SCAN+rVV10 converged them, and any other method is a single point on those. This sort of step missed our check against measurements. Against 4 measured apparent activation energies, of silanes with silica's OH and of water with Al–CH₃, with zero-point terms added, r²SCAN+rVV10 was off by 0.27 eV on average (31% of their mean size), and too low in 2. On the same structures the error was 0.26 eV (30%) in HSE06-D3(BJ), 0.28 eV (33%) in rev-vdW-DF2, 0.48 eV (56%) in RPBE. Of 5 differences over 0.3 eV between those cases, r²SCAN+rVV10 had the right sign in 3, and was off by 0.45 eV (55%) on average. One reference was measured in supercritical CO₂, and one is our slope through two measured rates. No barrier of a metal precursor, or on a nitride, was checked. As a rough test of energies, one molecule's ligand exchanges in r²SCAN+rVV10 released this share of a whole cycle's measured heat, which includes the film's condensation: 72% for Al₂O₃. These checks, and any counts of repeated searches, are from calculations in our DFT code, another code. On our DFT code's structures for 81 cases, VASP's barriers and energies differed from that code's by a mean 0.016 eV in r²SCAN+rVV10 (1.4% of their mean size), by 0.009 eV or less in HSE06-D3(BJ) and RPBE (under 1%), and by 0.031 eV in rev-vdW-DF2 (3%). In the 38 quickest of 64 cases that were repeated whole, r²SCAN+rVV10's values differed by a median 0.013 eV (1%). But three of those searches ended with another path or site, and had values up to fourfold, or 1.5 eV, apart. RPBE has no dispersion term, so can put a state that dispersion binds, as it does a large adsorbed molecule, far too high. The methods' agreement is therefore also counted without it."}], "agreement": {"margin": 0.03, "all methods but CCSD(T) on a cluster and RPBE and ωB97M-V on a cluster": {"on_each_pair's_order": {"agree": 34, "disagree": 0, "too_close_to_tell": 2}}, "all methods": {"on_each_pair's_order": {"agree": 26, "disagree": 9, "too_close_to_tell": 1}}, "HSE06-D3(BJ) against r²SCAN+rVV10": {"on_each_pair's_order": {"agree": 35, "disagree": 0, "too_close_to_tell": 1}, "mean_difference": 0.00333, "mean_absolute_difference_as_percent_of_the_mean_size": 2.7}, "rev-vdW-DF2 against r²SCAN+rVV10": {"on_each_pair's_order": {"agree": 34, "disagree": 0, "too_close_to_tell": 2}, "mean_difference": -0.118, "mean_absolute_difference_as_percent_of_the_mean_size": 10.8}, "RPBE against r²SCAN+rVV10": {"on_each_pair's_order": {"agree": 26, "disagree": 8, "too_close_to_tell": 2}, "mean_difference": 0.174, "mean_absolute_difference_as_percent_of_the_mean_size": 43.0}, "CCSD(T) on a cluster against r²SCAN+rVV10": {"on_each_pair's_order": {"agree": 6, "disagree": 0}, "mean_difference": 0.095, "mean_absolute_difference_as_percent_of_the_mean_size": 10.1}, "ωB97M-V on a cluster against r²SCAN+rVV10": {"on_each_pair's_order": {"agree": 6, "disagree": 0}, "mean_difference": 0.075, "mean_absolute_difference_as_percent_of_the_mean_size": 8.0}}}, {"quantity": "the largest rise on the whole way from the reactants to the products, any desorption included, in eV", "methods_and_checks": [{"for": ["Si(100)-(2×1), with one NH₂ and one H on each dimer, and every NH₂ on the same side of the row", "Si(100)-(2×1), with one OH and one H on each dimer, and every OH on the same side of the row", "α-cristobalite SiO₂(101) with 4.9 NH₂ per nm²"], "about": "Plane-wave PAW DFT on slabs in VASP 6.6.1, with no zero-point terms. A learned potential proposed the structures, r²SCAN+rVV10 converged them, and any other method is a single point on those. This sort of step missed our check against measurements. Against 4 measured apparent activation energies, of silanes with silica's OH and of water with Al–CH₃, with zero-point terms added, r²SCAN+rVV10 was off by 0.27 eV on average (31% of their mean size), and too low in 2. On the same structures the error was 0.26 eV (30%) in HSE06-D3(BJ), 0.28 eV (33%) in rev-vdW-DF2, 0.48 eV (56%) in RPBE. Of 5 differences over 0.3 eV between those cases, r²SCAN+rVV10 had the right sign in 3, and was off by 0.45 eV (55%) on average. One reference was measured in supercritical CO₂, and one is our slope through two measured rates. No barrier of a metal precursor, or on a nitride, was checked. As a rough test of energies, one molecule's ligand exchanges in r²SCAN+rVV10 released this share of a whole cycle's measured heat, which includes the film's condensation: 72% for Al₂O₃. These checks, and any counts of repeated searches, are from calculations in our DFT code, another code. On our DFT code's structures for 81 cases, VASP's barriers and energies differed from that code's by a mean 0.016 eV in r²SCAN+rVV10 (1.4% of their mean size), by 0.009 eV or less in HSE06-D3(BJ) and RPBE (under 1%), and by 0.031 eV in rev-vdW-DF2 (3%). In the 38 quickest of 64 cases that were repeated whole, r²SCAN+rVV10's values differed by a median 0.013 eV (1%). But three of those searches ended with another path or site, and had values up to fourfold, or 1.5 eV, apart. RPBE has no dispersion term, so can put a state that dispersion binds, as it does a large adsorbed molecule, far too high. The methods' agreement is therefore also counted without it. A value “on a cluster” is a hybrid's on the slab, corrected to the named method on a cluster that is cut from it, and so isn't independent of that hybrid's."}, {"for": ["Si(111), with one H on each top Si atom"], "about": "Plane-wave PAW DFT on slabs in VASP 6.6.1, with no zero-point terms. A learned potential proposed the structures, r²SCAN+rVV10 converged them, and any other method is a single point on those. This sort of step hasn't been checked against measurements. Where 17 of our saddles' energies from the gas were set against experiments, mostly for small molecules on silicon and metals, r²SCAN+rVV10 was off by 0.38 eV on average (70% of their mean size), and too low in 16. On the same structures the error was 0.30 eV (55%) in rev-vdW-DF2, 0.28 eV (51%) in RPBE. These checks, and any counts of repeated searches, are from calculations in our DFT code, another code. On our DFT code's structures for 81 cases, VASP's barriers and energies differed from that code's by a mean 0.016 eV in r²SCAN+rVV10 (1.4% of their mean size), by 0.009 eV or less in HSE06-D3(BJ) and RPBE (under 1%), and by 0.031 eV in rev-vdW-DF2 (3%). In the 38 quickest of 64 cases that were repeated whole, r²SCAN+rVV10's values differed by a median 0.013 eV (1%). But three of those searches ended with another path or site, and had values up to fourfold, or 1.5 eV, apart. RPBE has no dispersion term, so can put a state that dispersion binds, as it does a large adsorbed molecule, far too high. The methods' agreement is therefore also counted without it. A value “on a cluster” is a hybrid's on the slab, corrected to the named method on a cluster that is cut from it, and so isn't independent of that hybrid's."}, {"for": ["amorphous InGaZnO₄ with 6.9 OH per nm²", "chlorinated α-Al₂O₃(0001), with 5.1 terminal Cl and 5.1 bridging OH per nm²", "hydroxylated bixbyite In₂O₃(111), with 3.4 bridging OH per nm²", "hydroxylated monoclinic HfO₂(-111), with 2.3 terminal OH, 2.3 bridging OH and 2.3 H₂O per nm²", "hydroxylated monoclinic HfO₂(001), with 7.6 bridging OH per nm²", "hydroxylated monoclinic ZrO₂(-111), with 2.3 terminal OH, 2.3 bridging OH and 2.3 H₂O per nm²", "hydroxylated wurtzite ZnO(0001), with 5.6 bridging OH per nm²", "hydroxylated α-Al₂O₃(0001), with 5.1 terminal OH and 5.1 bridging OH per nm²", "hydroxylated β-Ga₂O₃(010), with 5.8 terminal OH and 5.8 bridging OH per nm²"], "about": "Plane-wave PAW DFT on slabs in VASP 6.6.1, with no zero-point terms. A learned potential proposed the structures, r²SCAN+rVV10 converged them, and any other method is a single point on those. This sort of step missed our check against measurements. Against 4 measured apparent activation energies, of silanes with silica's OH and of water with Al–CH₃, with zero-point terms added, r²SCAN+rVV10 was off by 0.27 eV on average (31% of their mean size), and too low in 2. On the same structures the error was 0.26 eV (30%) in HSE06-D3(BJ), 0.28 eV (33%) in rev-vdW-DF2, 0.48 eV (56%) in RPBE. Of 5 differences over 0.3 eV between those cases, r²SCAN+rVV10 had the right sign in 3, and was off by 0.45 eV (55%) on average. One reference was measured in supercritical CO₂, and one is our slope through two measured rates. No barrier of a metal precursor, or on a nitride, was checked. As a rough test of energies, one molecule's ligand exchanges in r²SCAN+rVV10 released this share of a whole cycle's measured heat, which includes the film's condensation: 72% for Al₂O₃. These checks, and any counts of repeated searches, are from calculations in our DFT code, another code. On our DFT code's structures for 81 cases, VASP's barriers and energies differed from that code's by a mean 0.016 eV in r²SCAN+rVV10 (1.4% of their mean size), by 0.009 eV or less in HSE06-D3(BJ) and RPBE (under 1%), and by 0.031 eV in rev-vdW-DF2 (3%). In the 38 quickest of 64 cases that were repeated whole, r²SCAN+rVV10's values differed by a median 0.013 eV (1%). But three of those searches ended with another path or site, and had values up to fourfold, or 1.5 eV, apart. RPBE has no dispersion term, so can put a state that dispersion binds, as it does a large adsorbed molecule, far too high. The methods' agreement is therefore also counted without it."}], "agreement": {"margin": 0.03, "all methods but CCSD(T) on a cluster and RPBE and ωB97M-V on a cluster": {"on_each_pair's_order": {"agree": 53, "disagree": 0, "too_close_to_tell": 2}}, "all methods": {"on_each_pair's_order": {"agree": 33, "disagree": 19, "too_close_to_tell": 3}}, "HSE06-D3(BJ) against r²SCAN+rVV10": {"on_each_pair's_order": {"agree": 53, "disagree": 0, "too_close_to_tell": 2}, "mean_difference": 0.00455, "mean_absolute_difference_as_percent_of_the_mean_size": 2.5}, "rev-vdW-DF2 against r²SCAN+rVV10": {"on_each_pair's_order": {"agree": 53, "disagree": 0, "too_close_to_tell": 2}, "mean_difference": -0.12, "mean_absolute_difference_as_percent_of_the_mean_size": 10.6}, "RPBE against r²SCAN+rVV10": {"on_each_pair's_order": {"agree": 33, "disagree": 18, "too_close_to_tell": 4}, "mean_difference": 0.405, "mean_absolute_difference_as_percent_of_the_mean_size": 52.1}, "CCSD(T) on a cluster against r²SCAN+rVV10": {"on_each_pair's_order": {"agree": 6, "disagree": 0}, "mean_difference": 0.0775, "mean_absolute_difference_as_percent_of_the_mean_size": 10.2}, "ωB97M-V on a cluster against r²SCAN+rVV10": {"on_each_pair's_order": {"agree": 6, "disagree": 0}, "mean_difference": 0.0575, "mean_absolute_difference_as_percent_of_the_mean_size": 8.1}}}, {"quantity": "the saddle's energy from the gas, in eV", "methods_and_checks": [{"for": ["Si(100)-(2×1), with one NH₂ and one H on each dimer, and every NH₂ on the same side of the row", "Si(100)-(2×1), with one OH and one H on each dimer, and every OH on the same side of the row", "α-cristobalite SiO₂(101) with 4.9 NH₂ per nm²"], "about": "Plane-wave PAW DFT on slabs in VASP 6.6.1, with no zero-point terms. A learned potential proposed the structures, r²SCAN+rVV10 converged them, and any other method is a single point on those. This sort of step missed our check against measurements. Against 4 measured apparent activation energies, of silanes with silica's OH and of water with Al–CH₃, with zero-point terms added, r²SCAN+rVV10 was off by 0.27 eV on average (31% of their mean size), and too low in 2. On the same structures the error was 0.26 eV (30%) in HSE06-D3(BJ), 0.28 eV (33%) in rev-vdW-DF2, 0.48 eV (56%) in RPBE. Of 5 differences over 0.3 eV between those cases, r²SCAN+rVV10 had the right sign in 3, and was off by 0.45 eV (55%) on average. One reference was measured in supercritical CO₂, and one is our slope through two measured rates. No barrier of a metal precursor, or on a nitride, was checked. As a rough test of energies, one molecule's ligand exchanges in r²SCAN+rVV10 released this share of a whole cycle's measured heat, which includes the film's condensation: 72% for Al₂O₃. These checks, and any counts of repeated searches, are from calculations in our DFT code, another code. On our DFT code's structures for 81 cases, VASP's barriers and energies differed from that code's by a mean 0.016 eV in r²SCAN+rVV10 (1.4% of their mean size), by 0.009 eV or less in HSE06-D3(BJ) and RPBE (under 1%), and by 0.031 eV in rev-vdW-DF2 (3%). In the 38 quickest of 64 cases that were repeated whole, r²SCAN+rVV10's values differed by a median 0.013 eV (1%). But three of those searches ended with another path or site, and had values up to fourfold, or 1.5 eV, apart. RPBE has no dispersion term, so can put a state that dispersion binds, as it does a large adsorbed molecule, far too high. The methods' agreement is therefore also counted without it. A value “on a cluster” is a hybrid's on the slab, corrected to the named method on a cluster that is cut from it, and so isn't independent of that hybrid's."}, {"for": ["Si(111), with one H on each top Si atom"], "about": "Plane-wave PAW DFT on slabs in VASP 6.6.1, with no zero-point terms. A learned potential proposed the structures, r²SCAN+rVV10 converged them, and any other method is a single point on those. This sort of step hasn't been checked against measurements. Where 17 of our saddles' energies from the gas were set against experiments, mostly for small molecules on silicon and metals, r²SCAN+rVV10 was off by 0.38 eV on average (70% of their mean size), and too low in 16. On the same structures the error was 0.30 eV (55%) in rev-vdW-DF2, 0.28 eV (51%) in RPBE. These checks, and any counts of repeated searches, are from calculations in our DFT code, another code. On our DFT code's structures for 81 cases, VASP's barriers and energies differed from that code's by a mean 0.016 eV in r²SCAN+rVV10 (1.4% of their mean size), by 0.009 eV or less in HSE06-D3(BJ) and RPBE (under 1%), and by 0.031 eV in rev-vdW-DF2 (3%). In the 38 quickest of 64 cases that were repeated whole, r²SCAN+rVV10's values differed by a median 0.013 eV (1%). But three of those searches ended with another path or site, and had values up to fourfold, or 1.5 eV, apart. RPBE has no dispersion term, so can put a state that dispersion binds, as it does a large adsorbed molecule, far too high. The methods' agreement is therefore also counted without it. A value “on a cluster” is a hybrid's on the slab, corrected to the named method on a cluster that is cut from it, and so isn't independent of that hybrid's."}, {"for": ["amorphous InGaZnO₄ with 6.9 OH per nm²", "chlorinated α-Al₂O₃(0001), with 5.1 terminal Cl and 5.1 bridging OH per nm²", "hydroxylated bixbyite In₂O₃(111), with 3.4 bridging OH per nm²", "hydroxylated monoclinic HfO₂(-111), with 2.3 terminal OH, 2.3 bridging OH and 2.3 H₂O per nm²", "hydroxylated monoclinic HfO₂(001), with 7.6 bridging OH per nm²", "hydroxylated monoclinic ZrO₂(-111), with 2.3 terminal OH, 2.3 bridging OH and 2.3 H₂O per nm²", "hydroxylated wurtzite ZnO(0001), with 5.6 bridging OH per nm²", "hydroxylated α-Al₂O₃(0001), with 5.1 terminal OH and 5.1 bridging OH per nm²", "hydroxylated β-Ga₂O₃(010), with 5.8 terminal OH and 5.8 bridging OH per nm²"], "about": "Plane-wave PAW DFT on slabs in VASP 6.6.1, with no zero-point terms. A learned potential proposed the structures, r²SCAN+rVV10 converged them, and any other method is a single point on those. This sort of step missed our check against measurements. Against 4 measured apparent activation energies, of silanes with silica's OH and of water with Al–CH₃, with zero-point terms added, r²SCAN+rVV10 was off by 0.27 eV on average (31% of their mean size), and too low in 2. On the same structures the error was 0.26 eV (30%) in HSE06-D3(BJ), 0.28 eV (33%) in rev-vdW-DF2, 0.48 eV (56%) in RPBE. Of 5 differences over 0.3 eV between those cases, r²SCAN+rVV10 had the right sign in 3, and was off by 0.45 eV (55%) on average. One reference was measured in supercritical CO₂, and one is our slope through two measured rates. No barrier of a metal precursor, or on a nitride, was checked. As a rough test of energies, one molecule's ligand exchanges in r²SCAN+rVV10 released this share of a whole cycle's measured heat, which includes the film's condensation: 72% for Al₂O₃. These checks, and any counts of repeated searches, are from calculations in our DFT code, another code. On our DFT code's structures for 81 cases, VASP's barriers and energies differed from that code's by a mean 0.016 eV in r²SCAN+rVV10 (1.4% of their mean size), by 0.009 eV or less in HSE06-D3(BJ) and RPBE (under 1%), and by 0.031 eV in rev-vdW-DF2 (3%). In the 38 quickest of 64 cases that were repeated whole, r²SCAN+rVV10's values differed by a median 0.013 eV (1%). But three of those searches ended with another path or site, and had values up to fourfold, or 1.5 eV, apart. RPBE has no dispersion term, so can put a state that dispersion binds, as it does a large adsorbed molecule, far too high. The methods' agreement is therefore also counted without it."}]}, {"quantity": "the adsorption energy, in eV"}, {"quantity": "the reaction energy, in eV"}]}